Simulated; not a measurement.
{"formula": "In2GaCrCl6", "space_group": "R-3", "property": "relaxed structure and formation energy", "method": {"name": "r²SCAN+U+rVV10 (U = 1 eV on Cr)", "program": "dft", "known_error": "On oxides and halides with a U in our tests, it missed measured formation enthalpies by 0.03 eV per atom and volumes by 2% on average. Its competing phases and elements may have used any of our builds. Put on one zero, their energies agreed within 0.13 meV per atom in nine of ten, but about one magnetic run in fifty ended in another state."}, "notes": ["A learned potential took the relaxation's first steps, and DFT finished it. No distortion of lower symmetry was looked for, except any that an order of spins or orbitals brings, so the crystal may be unstable against one.", "The hull is built from a list of measured and predicted phases of these elements, in the same method. Most of those were relaxed by a learned potential and then loosely by DFT, which in a few left the potential's cell as it was.", "The energies of the metals with a U, and of O₂, F₂ and Cl₂, each have a shift that is fitted to measured formation enthalpies.", "Our list of phases has no other structure of this formula, so none was compared.", "Its gap is called direct or indirect in the zone of the magnetic cell, which is twice as large as the crystal's primitive cell and folds its bands.", "In our tests on five chlorides and bromides, the gap in r²SCAN with a U was up to 1.5 eV too narrow.", "r²SCAN+U+rVV10 can choose the wrong magnetic order, or give one to a crystal that really has none."], "values": {"formation_energy_eV_per_atom": -1.079, "energy_above_hull_meV_per_atom": 78, "band_gap_eV": 1.69, "gap_is_direct": false, "least_direct_gap_eV": 1.72, "density_g_per_cm3": 3.61, "volume_Å3_per_atom": 25.98, "magnetic_order": "antiferromagnetic", "kind_of_order_is_decided_in_this_method": true, "net_moment_μB_per_formula_unit": 0.0, "dimensions_of_bonding": 3, "is_polar": false, "nearest_neighbours_Å": {"Cr–Cl": 2.36, "Ga–Cl": 2.91, "In–Cl": 3.12}, "neighbours": {"In": "6 Cl (3 at 3.12 and 3 at 3.23 Å) [3 more Cl at 3.79 Å]", "Ga": "6 Cl at 2.91 Å", "Cr": "6 Cl at 2.36 Å [CrCl₆ octahedron]", "Cl": "1 Cr at 2.36 Å, 1 Ga at 2.91 Å and 2 In at 3.12 and 3.23 Å"}, "shortest_distances_of_other_pairs_Å": {"In–Cr": 3.83, "In–Ga": 3.92}, "lowest_mixture_of_other_formulas": [{"formula": "In7Cl9", "space_group": "Pa-3", "share_of_atoms": 0.337, "formation_energy_eV_per_atom": -1.074, "structure_is_from": "the Materials Project"}, {"formula": "InGaCl4", "space_group": "P2/c", "share_of_atoms": 0.316, "formation_energy_eV_per_atom": -1.239, "structure_is_by_analogy": true}, {"formula": "CrCl2", "space_group": "Pnnm", "share_of_atoms": 0.3, "formation_energy_eV_per_atom": -1.346, "structure_is_from": "the Materials Project"}, {"formula": "Ga", "share_of_atoms": 0.047}], "energy_above_that_mixture_meV_per_atom": 78}, "structure": {"cell": {"a": 7.622, "c": 15.493}, "sites": [["In", "6c", 0, 0, 0.2529], ["Ga", "3a", 0, 0, 0], ["Cr", "3b", 0, 0, 0.5], ["Cl", "18f", 0.0578, 0.4494, 0.2553]], "relaxed_in": "r²SCAN+U+rVV10 (U = 1 eV on Cr)", "before_relaxation": {"source": "a calculated one from the Alexandria database", "space_group": "R-3", "cell": {"a": 7.58, "c": 16.824}, "sites": [["In", "6c", 0, 0, 0.2666], ["Ga", "3a", 0, 0, 0], ["Cr", "3b", 0, 0, 0.5], ["Cl", "18f", 0.0502, 0.4558, 0.2487]]}}, "notes_on_the_results": {"notes": ["Through its 6 Cl, In shares a face with 1 Cr, edges with 3 In and 3 Ga, and corners with 3 Cr. Through its 6 Cl, Ga shares edges with 6 In, and corners with 6 Cr. Through its 6 Cl, Cr shares faces with 2 In, and corners with 6 In and 6 Ga.", "The formation energy is relative to fcc In, α-Ga, Cr's fitted energy and Cl₂'s fitted energy.", "Occupations of the d shells' natural orbitals, out of 1 for each spin, with U = 1 eV on Cr: Cr, majority 0.99 × 3, 0.38 × 2 and minority 0.25 × 2, 0.08 × 3."]}, "run_times": {"relaxation_and_ground_state": ["The learned potential PET-OMat, first guess at the structure, which DFT may not use (10 atoms): 10 s on 4 vCPUs (AMD EPYC).", "r²SCAN+U+rVV10 single point, 5 runs (spin-polarised): from 10 s (10 atoms, 32 k-points, light settings) to 19 s (10 atoms, 50 k-points) on 4 vCPUs (Intel Xeon), summing to 66 s.", "r²SCAN+U+rVV10 single point, 4 runs (20 atoms, spin-polarised, light settings): from 4 s (32 k-points) to 19 s (16 k-points) on 16 vCPUs, summing to 41 s.", "r²SCAN+U+rVV10 relaxation, 7 runs (spin-polarised): from 6 s (10 atoms, 50 k-points, 2 steps) to 60 s (20 atoms, 108 k-points, 2 steps) on 16 vCPUs (Intel Xeon), summing to 2.6 min.", "r²SCAN+U+rVV10 single point (10 atoms, 3×3×3 k-mesh, light settings): 18 s on 4 vCPUs (Intel Xeon).", "r²SCAN+U+rVV10 single point with band energies, 2 runs (20 atoms, 108 k-points, spin-polarised): 71 s (bands at 37 k-points) and 2.2 min (bands at 89 k-points) on 16 vCPUs (Intel Xeon).", "Together these used 1.9 vCPU-hours."]}}